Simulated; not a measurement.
{"formula": "Mn2P", "space_group": "Pnma", "property": "orbital make-up of the electronic states", "method": {"name": "r²SCAN, with Löwdin's projections of the states", "program": "our DFT code", "known_error": "In our tests on 61 crystals, our DFT code and VASP agreed within 0.05 eV on a centre and 1 point on a share nine times in ten, but another choice of orbitals often changes a share by 10 to 60% of itself, and typically moves a centre by 0.1 eV, or by 0.3 for an early metal's d and 0.7 for a metal's p."}, "notes": ["Our DFT code projects the states on free atoms' orbitals, made orthogonal by Löwdin's method, and our own script averages over energy, so counts and shares are approximate.", "A shell's centre is the mean energy of the middle 80% of its filled states, over all its element's atoms, and its marks are the means around their 10% and 90% points. Its count includes its share of the bonds, so a formally empty shell has one too.", "Energies are from the Fermi level, and states are counted down to −12 eV, or −17 for P 3p. A shell may have gaps between its marks, so its centre is a mean and needn't be a level. Weight in a distant band can pull a mark far out, and the centre too.", "Densities of states are of both spins, and are converged to about 5%, except beside narrow peaks and in dips. Those at the Fermi level are averaged over about 0.1 eV, so beside a steep edge they take in its tail.", "The rest of the states lies in shells that aren't named, such as most elements' outer s, or in no orbital, as between the atoms. Most metals' empty p shells aren't projected on, so their neighbours' counts and shares take in part of that weight.", "The remaining notes are on the crystal's structure and ground state.", "r²SCAN can give a metal moments that are too large, or that the real one lacks, and can choose the wrong order.", "r²SCAN's large moments on Mn made several metals' volumes over 5% too large in our tests."], "caution": "The crystal's structure or ground state is in some doubt; see the notes after the results.", "structure": {"cell": {"a": 6.092, "b": 3.322, "c": 7.111}, "sites": [["Mn", "4c", 0.0369, 0.25, 0.1644], ["Mn", "4c", 0.139, 0.25, 0.5637], ["P", "4c", 0.2605, 0.25, 0.8643]], "relaxed_in": "r²SCAN", "starting_structure": "a calculated one from the Open Quantum Materials Database"}, "values": {"filled_shells": {"Mn 3d": {"electrons_per_atom": 5.9, "centre_eV": -2.49, "lower_mark_eV": -5.2, "upper_mark_eV": -0.8}, "P 3p": {"electrons_per_atom": 3.8, "centre_eV": -5.46, "lower_mark_eV": -7.3, "upper_mark_eV": -2.9}}, "states_at_the_fermi_level_per_eV_per_atom": 0.25, "mean_states_per_eV_per_atom_in_ranges_from_the_fermi_level": {"−1.5 to 0 eV": 0.73, "−0.3 to 0 eV": 0.32, "0 to 0.3 eV": 0.28, "0 to 1.5 eV": 0.62}, "shares_at_the_fermi_level_percent": {"Mn 3d": 85, "P 3p": 6, "the rest": 9}, "states_at_the_fermi_level_per_eV_per_atom_of_its_element": {"Mn 3d": 0.32, "P 3p": 0.048}}, "ground_state": {"method": "r²SCAN", "program": "our DFT code", "energy_above_hull_meV_per_atom": 0, "magnetic_order": "ferromagnetic", "kind_of_order_is_decided_in_this_method": false}, "notes_on_the_results": {"notes": ["Within 1.5 eV of the Fermi level the density of states, per eV and atom and averaged over about 0.1 eV, is highest (1.48) at the lower end of that range. Within 1.5 eV of the Fermi level it is lowest (0.23) at +0.05 eV.", "The remaining notes are on the crystal's structure and ground state.", "The magnetic order is undecided, since the lowest states are too close to rank with confidence."]}, "run_times": {"this_property": ["Our DFT code, r²SCAN single point with density of states (12 atoms, 330 k-points, 2,200-point k-mesh for the density of states, spin-polarised): 55 s on 16 vCPUs (AMD EPYC)."]}}